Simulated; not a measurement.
{"formula": "Ti5NbCo4", "space_group": "P4/mmm", "property": "relaxed structure and formation energy", "method": {"name": "r²SCAN", "program": "dft", "known_error": "On magnetic metals in our tests, it missed measured formation enthalpies by 0.08 eV per atom and volumes by 2% on average. Its competing phases and elements may have used any of our builds. Put on one zero, their energies agreed within 0.13 meV per atom in nine of ten, but about one magnetic run in fifty ended in another state."}, "notes": ["A learned potential took the relaxation's first steps, and DFT finished it. No distortion of lower symmetry was looked for, except any that an order of spins or orbitals brings, so the crystal may be unstable against one.", "The hull is built from a list of measured and predicted phases of these elements, in the same method. Most of those were relaxed by a learned potential and then loosely by DFT, which in a few left the potential's cell as it was.", "In our tests the cohesive energies of 22 transition metals missed by 0.4 eV per atom on average, and a compound carries its elements' errors in proportion.", "The states at the Fermi level are averaged over about 0.1 eV.", "A label such as Ti1 counts that element's sites, in the structure's order.", "The formation energy is relative to ω-Ti (lower in r²SCAN than its usual form), bcc Nb and ferromagnetic fcc Co (lower in r²SCAN than its usual form).", "Our list of phases has no other structure of this formula, so none was compared.", "r²SCAN puts the magnetic metals Cr, Fe and Co too low in energy beside many of their compounds, so one that has been made can seem unstable, most of all where that element is among its competing phases. In our tests, the formation energies of CoSb, Co₂P, Zr₂Co, HfCo₂, FeGe, FeSi and Cr₃Si lay about 0.1 to 0.2 eV per atom above measured ones, but those of Pt's alloys with Cr or Fe (CrPt₃, FePt, FePt₃ and Fe₃Pt) lay about as far below.", "r²SCAN can give a metal moments that are too large, or that the real one lacks, and can choose the wrong order."], "structure": {"cell": {"a": 2.984, "c": 15.948}, "sites": [["Ti", "1a", 0, 0, 0], ["Ti", "2g", 0, 0, 0.1874], ["Ti", "2g", 0, 0, 0.3752], ["Nb", "1d", 0.5, 0.5, 0.5], ["Co", "2h", 0.5, 0.5, 0.0936], ["Co", "2h", 0.5, 0.5, 0.2824]], "relaxed_in": "r²SCAN", "before_relaxation": {"source": "a calculated one from the Alexandria database", "space_group": "P4/mmm", "cell": {"a": 2.987, "c": 15.774}, "sites": [["Ti", "1a", 0, 0, 0], ["Ti", "2g", 0, 0, 0.1884], ["Ti", "2g", 0, 0, 0.3753], ["Nb", "1d", 0.5, 0.5, 0.5], ["Co", "2h", 0.5, 0.5, 0.0955], ["Co", "2h", 0.5, 0.5, 0.282]]}}, "values": {"formation_energy_eV_per_atom": -0.308, "energy_above_hull_meV_per_atom": 18, "cohesive_energy_eV_per_atom": 5.18, "band_gap_eV": 0.0, "states_at_fermi_level_per_eV_per_atom": 0.66, "unenhanced_sommerfeld_coefficient_mJ_per_K2_per_mol_of_atoms": 1.56, "density_g_per_cm3": 6.64, "volume_Å3_per_atom": 14.2, "magnetic_order": "ferromagnetic", "kind_of_order_is_decided_in_this_method": true, "net_moment_μB_per_formula_unit": 3.55, "dimensions_of_bonding": 3, "is_polar": false, "nearest_neighbours_Å": {"Ti–Co": 2.58, "Ti–Nb": 2.9}, "neighbours": {"Ti1": "8 Co at 2.58 Å and 6 Ti (4 at 2.98 and 2 at 2.99 Å)", "Ti2": "8 Co (4 at 2.59 and 4 at 2.60 Å) and 6 Ti (4 at 2.98, 1 at 2.99 and 1 at 3.00 Å)", "Ti3": "4 Co at 2.58 Å, 4 Nb at 2.90 Å and 5 Ti (4 at 2.98 and 1 at 3.00 Å)", "Nb": "8 Ti at 2.90 Å and 4 Nb at 2.98 Å [cuboctahedron]", "Co1": "8 Ti (4 at 2.58 and 4 at 2.59 Å) and 6 Co (4 at 2.98, 1 at 2.99 and 1 at 3.01 Å)", "Co2": "8 Ti (4 at 2.58 and 4 at 2.60 Å) and 5 Co (4 at 2.98 and 1 at 3.01 Å)"}, "shortest_distances_of_other_pairs_Å": {"Nb–Co": 3.47}, "lowest_mixture_of_other_formulas": [{"formula": "TiCo", "space_group": "Pm-3m", "share_of_atoms": 0.8, "formation_energy_eV_per_atom": -0.408, "structure_is_from": "the Materials Project"}, {"formula": "Nb", "share_of_atoms": 0.1}, {"formula": "Ti", "share_of_atoms": 0.1}], "energy_above_that_mixture_meV_per_atom": 18}, "run_times": {"relaxation_and_ground_state": ["The learned potential PET-OMat, first guess at the structure, which DFT may not use (10 atoms): 10 s on 4 vCPUs (AMD EPYC).", "r²SCAN single point, 9 runs (10 atoms): from 10 s (288 k-points, light settings) to 34 s (288 k-points, spin-polarised, light settings) on 4 vCPUs (AMD EPYC), summing to 3.4 min.", "r²SCAN single point, 24 runs (spin-polarised): from 8 s (20 atoms, 144 k-points, light settings) to 1.7 min (40 atoms, 156 k-points) on 16 vCPUs (AMD EPYC), summing to 8.8 min.", "r²SCAN relaxation, 2 runs (spin-polarised, 5 steps): 15 s (10 atoms, 324 k-points) and 90 s (40 atoms, 84 k-points) on 16 vCPUs (AMD EPYC).", "r²SCAN single point with band energies (10 atoms, 676 k-points, bands at 169 k-points, spin-polarised): 22 s on 16 vCPUs (AMD EPYC).", "Together these used 3.1 vCPU-hours."]}}